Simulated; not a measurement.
{"formula": "CsAu", "space_group": "Pm-3m", "property": "the gap in a hybrid made for molecules, with unscreened exchange at long range", "method": {"name": "a long-range corrected hybrid, starting from the crystal as relaxed in r²SCAN", "program": "dft", "settings": {"hybrid": "CAM-B3LYP"}, "run_in": "CAM-B3LYP", "as_run": ["The DFT code calculated the crystal as relaxed in r²SCAN, with no atom moved, in CAM-B3LYP, which has 19% exact exchange at short range and 65% at long range, with parameters fitted to molecules."], "in_general": "CAM-B3LYP (Yanai et al., 2004) and LC-ωPBE (Vydrov and Scuseria, 2006) lack a crystal's screening. Spin–orbit coupling and zero-point motion are left out. Allowing for those, in our tests CAM-B3LYP's gaps were 1 to 3 eV too wide in semiconductors and main-group oxides, and LC-ωPBE's 4 to 5, reaching 5 and 7 with partly filled d shells. CAM-B3LYP was within about 1 eV in alkali halides and alkaline-earth fluorides. The DFT code gives the levels and the moments. Our own scripts find the band edges, taking levels between the k-mesh's points from a like hybrid of shorter range."}, "notes": ["The DFT code calculated the crystal as relaxed in r²SCAN, with no atom moved, in CAM-B3LYP, which has 19% exact exchange at short range and 65% at long range, with parameters fitted to molecules."], "values": {"band_gap_by_CAM-B3LYP_in_eV": 3.39}, "structure": {"cell": {"a": 4.274}, "sites": [["Cs", "1a", 0, 0, 0], ["Au", "1b", 0.5, 0.5, 0.5]], "relaxed_in": "r²SCAN", "starting_structure": "a measured one from the Crystallography Open Database"}, "notes_on_the_results": {"notes": ["Band gap (CAM-B3LYP): 3.39 eV, indirect, from R to X. The least direct gap is 4.10 eV, at R. r²SCAN's own gap is 1.32 eV, and its least direct gap is 1.88 eV."]}, "run_times": {"this_calculation": ["CAM-B3LYP single point (2 atoms, 256 k-points): 8 s on 16 vCPUs (AMD EPYC)."]}}